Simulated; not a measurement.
{"formula": "Cs3AgCo2Br8", "space_group": "P-3m1", "property": "band gap", "method": {"name": "HSE06, without phonons or spin–orbit coupling", "program": "dft", "known_error": "In our tests on 44 magnetic insulators of 3d metals, HSE06 missed the measured gap, mostly an edge of absorption, by 0.7 eV on average, and was usually too wide."}, "notes": ["Whether the gap is direct is judged in the zone of the magnetic cell, which is twice as large as the crystal's primitive cell and folds its bands.", "Excitations within a partly filled d shell can absorb light far below this gap.", "The remaining notes are on the crystal's structure and ground state.", "r²SCAN+U+rVV10 can choose the wrong magnetic order, or give one to a crystal that really has none."], "structure": {"cell": {"a": 7.566, "c": 9.86}, "sites": [["Cs", "1a", 0, 0, 0], ["Cs", "2d", "1/3", "2/3", 0.3746], ["Ag", "1b", 0, 0, 0.5], ["Co", "2d", "1/3", "2/3", 0.7849], ["Br", "2d", "1/3", "2/3", 0.0244], ["Br", "6i", 0.1641, 0.8359, 0.6864]], "relaxed_in": "r²SCAN+U+rVV10 (U = 2.3 eV on Co)", "starting_structure": "a calculated one from the Alexandria database"}, "values": {"band_gap_eV": 3.52, "gap_type": "indirect, but nearly direct", "least_direct_gap_eV": 3.54, "sizes_of_the_largest_moments_within_atomic_spheres_μB": {"Co": 2.59}}, "ground_state": {"method": "r²SCAN+U+rVV10", "program": "dft", "energy_above_hull_meV_per_atom": 31, "band_gap_eV": 2.57, "magnetic_order": "antiferromagnetic"}, "run_times": {"this_property": ["HSE06 single point with band energies (28 atoms, 8 k-points, bands at 4 k-points, spin-polarised): 1.8 min on 32 vCPUs (Intel Xeon)."]}}